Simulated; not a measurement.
{"formula": "Li2CoSn3O8", "space_group": "R-3m", "property": "band gap", "method": {"name": "HSE06, without phonons or spin–orbit coupling, but for the values that name the coupling", "program": "dft", "known_error": "In our tests on 44 magnetic insulators of 3d metals, HSE06 missed the measured gap, mostly an edge of absorption, by 0.7 eV on average, and was usually too wide."}, "notes": ["Whether the gap is direct is judged in the zone of the magnetic cell, which is twice as large as the crystal's primitive cell and folds its bands.", "Excitations within a partly filled d shell can absorb light far below this gap.", "That is with the moments along c, and is only an estimate, since a magnet's band edges may be other states in the two methods.", "The remaining notes are on the crystal's structure and ground state.", "r²SCAN+U can choose the wrong magnetic order, or give one to a crystal that really has none."], "values": {"band_gap_eV": 3.03, "gap_type": "indirect", "least_direct_gap_eV": 3.1, "band_gap_with_spin_orbit_eV": 3.02, "sizes_of_the_largest_moments_within_atomic_spheres_μB": {"Co": 2.64}}, "structure": {"cell": {"a": 6.241, "c": 14.929}, "sites": [["Li", "6c", 0, 0, 0.3813], ["Co", "3a", 0, 0, 0], ["Sn", "9d", 0.5, 0, 0.5], ["O", "6c", 0, 0, 0.2421], ["O", "18h", 0.1518, 0.8482, 0.0907]], "relaxed_in": "r²SCAN+U (U = 2.3 eV on Co)", "starting_structure": "a calculated one, made by putting other elements into a structure from the Materials Project or the Crystallography Open Database and relaxing it with the learned potential PET-OMat"}, "ground_state": {"method": "r²SCAN+U", "program": "dft", "energy_above_hull_meV_per_atom": 13, "band_gap_eV": 2.25, "band_gap_with_spin_orbit_eV": 2.24, "magnetic_order": "antiferromagnetic"}, "notes_on_the_results": {"notes": ["The gap with spin–orbit coupling is HSE06's, less the 0.01 eV that the coupling takes from the gap in r²SCAN+U on this structure."]}, "run_times": {"this_property": ["HSE06 single point with band energies (28 atoms, 24 k-points, bands at 3 k-points, spin-polarised): 43 s on 16 vCPUs (AMD EPYC)."]}}